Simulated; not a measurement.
{"formula": "Ca4Te3Se", "space_group": "Cmmm", "property": "spin–orbit splittings at the band edges", "method": {"name": "r²SCAN with spin–orbit coupling", "program": "dft", "known_error": "In our tests on 11 semiconductors with no atom heavier than tellurium, r²SCAN's split-off energies were typically 5% under the measured ones (in Carrier and Wei, arXiv:cond-mat/0403409), while its gaps are usually too narrow, and its spin splittings have had only one test against measurement (Sakano et al., arXiv:1205.3005)."}, "notes": ["The bands, and so the gap, were made self-consistent with spin–orbit coupling, with no atom moved.", "The crystal has an inversion, which with time reversal keeps every level twofold, so no band's spins are split.", "The remaining notes are on the crystal's structure and ground state.", "The gap in r²SCAN+rVV10 is typically 20 to 30% too narrow, by our tests.", "With spin–orbit coupling a gap in r²SCAN+rVV10 is usually too narrow, so it needn't be nearer the real one than the gap without."], "values": {"r²SCAN_gap_without_the_coupling_eV": 1.9, "r²SCAN_gap_with_the_coupling_eV": 1.66, "valence_top_at": "Γ", "conduction_bottom_at": "Γ", "valence_split_off_energy_eV": 0.79, "valence_spin_splitting_meV": 0, "valence_spin_splitting_coefficient_α_eV_Å": 0, "conduction_spin_splitting_meV": 0, "conduction_spin_splitting_coefficient_α_eV_Å": 0}, "structure": {"cell": {"a": 8.831, "b": 12.479, "c": 4.412}, "sites": [["Ca", "4g", 0.2392, 0, 0], ["Ca", "4j", 0, 0.2441, 0.5], ["Te", "2c", 0.5, 0, 0.5], ["Te", "4e", 0.25, 0.25, 0], ["Se", "2d", 0, 0, 0.5]], "relaxed_in": "r²SCAN+rVV10", "starting_structure": "a calculated one from the Alexandria database"}, "ground_state": {"method": "r²SCAN+rVV10", "program": "dft", "energy_above_hull_meV_per_atom": 21, "magnetic_order": "none"}, "notes_on_the_results": {"notes": ["Without the coupling, the valence edge at Γ has three levels within 87 meV. With it, the second pair of levels there lies 63 meV lower than the first, and the third 819 meV lower. That fits one threefold level which the crystal field has split, with a split-off energy of 785 meV, though the levels' orbitals weren't examined.", "Without the coupling, the conduction edge isn't a threefold level that lies clear of the other bands, so it gets no split-off energy."]}, "run_times": {"this_property": ["r²SCAN single point, 2 runs (8 atoms): 8 s (45 k-points) and 15 s (144 k-points) on 4 vCPUs (AMD EPYC).", "r²SCAN single point with band energies, 2 runs (8 atoms, 45 k-points): 11 s (bands at 18 k-points) and 20 s (bands at 72 k-points) on 4 vCPUs (AMD EPYC).", "r²SCAN+SOC single point with band energies (8 atoms, 45 k-points, with a search for the band edges over many further k-points): 10 s on 16 vCPUs (AMD EPYC).", "Together these used 6.3 vCPU-minutes."]}}